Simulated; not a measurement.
{"formula": "BaLaAg2", "space_group": "P4/mmm", "property": "plasma frequency and Fermi velocity", "method": {"name": "r²SCAN", "program": "The DFT code and BoltzTraP2 26.3.1", "known_error": "In our tests on 28 metals, its plasma frequencies missed the measured ones by 13% in the median and were mostly too high, most of all in the magnets Fe and FeSn, at 1.7 and 2.6 times the measured."}, "notes": ["BoltzTraP2 interpolated the bands from 168 irreducible k-points. The sums over the Fermi surface are at 300 K, without spin–orbit coupling. The plasma frequency is Drude's, unscreened. All electrons are taken to have one mean free path λ, which isn't calculated. Correlations that make electrons heavier are left out."], "values": {"plasma_frequency_eV": 3.95, "rms_fermi_velocity_1e5_m_per_s": 4.02, "resistivity_times_mean_free_path_1e-16_ohm_m2": 13.6, "lowest_plasma_frequency_eV": 3.71, "highest_plasma_frequency_eV": 4.07, "resistivity_times_mean_free_path_along_best_axis_1e-16_ohm_m2": 13.0, "resistivity_times_mean_free_path_along_worst_axis_1e-16_ohm_m2": 14.9}, "structure": {"cell": {"a": 3.946, "c": 7.928}, "sites": [["Ba", "1a", 0, 0, 0], ["La", "1b", 0, 0, 0.5], ["Ag", "2h", 0.5, 0.5, 0.296]], "relaxed_in": "r²SCAN", "starting_structure": "a calculated one from the Alexandria database"}, "ground_state": {"method": "r²SCAN", "program": "dft", "energy_above_hull_meV_per_atom": 23, "magnetic_order": "none"}, "notes_on_the_results": {"notes": ["The plasma frequency is 4.07 eV in the ab plane and 3.71 along c, with a root mean square of 3.95. On their own k-mesh, these sums have 1.14 states per eV and atom at the Fermi level.", "The resistivity times λ is 13.0 × 10⁻¹⁶ Ω m² in the ab plane and 14.9 along c, with a harmonic mean of 13.6."]}, "run_times": {"this_property": ["r²SCAN single point with band energies, 3 runs (4 atoms, 384 k-points): from 12 s (bands at 72 k-points) to 21 s (bands at 320 k-points) on 4 vCPUs (AMD EPYC), summing to 45 s.", "BoltzTraP2, band interpolation and Boltzmann transport, 2 runs (4 atoms, 4 bands): 6 s (72 irreducible k-points) and 6 s (168 irreducible k-points) on 4 vCPUs (AMD EPYC).", "Together these used 3.8 vCPU-minutes."]}}